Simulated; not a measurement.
{"formula": "Li6V2OF11", "space_group": "P1", "property": "magnetic ground state among collinear orders", "method": {"name": "r²SCAN+U (U = 1 eV on V)", "program": "dft", "known_error": "On oxides and halides with a U in our tests, it told rightly whether a magnet has a net moment or is an antiferromagnet in 158 of 184, missed measured ordered moments by 0.3 μB on average, and gave an order to 10 of 11 that really have none. Its competing phases and elements may have used any of our builds. Put on one zero, their energies agreed within 0.13 meV per atom in nine of ten, but about one magnetic run in fifty ended in another state."}, "notes": ["The moments are spins alone, and a site's is that within a sphere whose radius is about 0.4 of its atom's shortest bond.", "A label such as V1 counts that element's sites, in the structure's order.", "In our tests on five chlorides and bromides, the gap in r²SCAN with a U was up to 1.5 eV too narrow. We have tested no fluoride, whose gap may be several eV too narrow."], "caution": "Some of these results are doubtful; see the notes after them.", "structure": {"cell": {"a": 4.989, "b": 5.367, "c": 8.615, "alpha": 74.13, "beta": 89.45, "gamma": 62.81}, "sites": [["Li", "1a", 0, 0, 0], ["Li", "1a", 0.0826, 0.8461, 0.3588], ["Li", "1a", 0.3006, 0.4491, 0.7686], ["Li", "1a", 0.6055, 0.8412, 0.8812], ["Li", "1a", 0.766, 0.4642, 0.2809], ["Li", "1a", 0.8575, 0.3017, 0.6416], ["V", "1a", 0.315, 0.3626, 0.1315], ["V", "1a", 0.5492, 0.9249, 0.5254], ["O", "1a", 0.2848, 0.1593, 0.3116], ["F", "1a", 0.2737, 0.1651, 0.987], ["F", "1a", 0.2869, 0.1347, 0.6566], ["F", "1a", 0.3389, 0.6389, 0.9321], ["F", "1a", 0.3397, 0.6455, 0.2242], ["F", "1a", 0.3708, 0.668, 0.5599], ["F", "1a", 0.7261, 0.1471, 0.8196], ["F", "1a", 0.7554, 0.1632, 0.1605], ["F", "1a", 0.776, 0.14, 0.4771], ["F", "1a", 0.8336, 0.6581, 0.4179], ["F", "1a", 0.8381, 0.6463, 0.7231], ["F", "1a", 0.8869, 0.6337, 0.0802]], "relaxed_in": "r²SCAN+U (U = 1 eV on V)", "starting_structure": "a calculated one from the Materials Project"}, "values": {"magnetic_order": "ferromagnetic", "kind_of_order_is_decided_in_this_method": false, "net_moment_μB_per_formula_unit": 3.0, "magnetisation_T": 0.18, "site_moments_μB": {"V1": 0.86, "V2": 1.44, "O": -0.13}, "list_of_orders": [{"order": "parallel spins", "energy_meV_per_magnetic_atom": 0}, {"order": "spins opposed in none of the V1–V2 pairs at 3.41 Å, none of the V1–V1 pairs at 4.99 Å, none at 5.37 Å, all of the V1–V2 pairs at 5.68 Å and all at 6.18 Å", "energy_meV_per_magnetic_atom": 0.0}, {"order": "spins opposed in none of the V1–V2 pairs at 3.41 Å, all of the V1–V1 pairs at 4.99 Å, all at 5.37 Å, half of the V1–V2 pairs at 5.68 Å and none at 6.18 Å", "energy_meV_per_magnetic_atom": 0.0}, {"order": "spins opposed in all of the V1–V2 pairs at 3.41 Å, none of the V1–V1 pairs at 4.99 Å, none at 5.37 Å, none of the V1–V2 pairs at 5.68 Å and none at 6.18 Å", "energy_meV_per_magnetic_atom": 43}]}, "ground_state": {"method": "r²SCAN+U", "program": "dft", "energy_above_hull_meV_per_atom": 11}, "notes_on_the_results": {"notes": ["By their coarse meshes of k-points, the list's energies can be several meV off.", "The magnetic order is undecided, since the lowest states are too close to rank with confidence. The values are for one of them.", "This is the lowest state found from 18 collinear starts. The list's distances and energies, per V, are from rougher runs with fewer k-points, on the structure relaxed from parallel spins. The list leaves out further states, from 0.0 up.", "The electrons with a U may settle in several states, and this is the lowest that a search found in this cell."]}}